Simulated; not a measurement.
{"material": "amorphous Hf₅₁La₄₉ oxide", "nominal_atomic_percent": {"Hf": 18.51, "La": 17.79, "O": 63.7}, "how_its_cells_were_made": "The learned potential PET-MAD-S 1.6 cooled 6 melts of about 101 atoms (starting temperature 4400 to 4500 K) at 97 to 99 K/ps, with its pressure corrected to DFT's, to 45% of their starting temperature, and then to 300 K in a few ps. VASP, in r²SCAN+rVV10 without spin, then relaxed each glass's atoms and volume at 0 K. Springs kept the hot anions from pairing. So fast a quench leaves more disorder than a real glass has, and the composition may really crystallise or unmix.", "cell": "Number 3 of 6. One cell's values scatter about the glass's.", "atoms_in_the_cell": {"Hf": 19, "La": 18, "O": 65}, "structure": {"method": "A learned potential's quench, last relaxed in r²SCAN+rVV10 by our DFT code.", "cubic_cell_side_angstrom": 11.374, "positions_angstrom": {"Hf": [[1.57, 1.11, 6.74], [9.3, 9.01, 10.17], [8.65, 6.25, 4.93], [5.32, 3.91, 10.15], [3.71, 0.76, 8.83], [8.48, 4.67, 10.43], [3.89, 9.47, 11.33], [9.21, 0.29, 8.22], [6.96, 3.17, 6.62], [9.01, 9.5, 2.61], [0.06, 2.49, 9.34], [4.37, 1.22, 4.93], [4.92, 6.51, 4.78], [6.19, 9.7, 9.09], [5.59, 10.87, 2.56], [9.41, 4.4, 2.48], [8.57, 1.18, 3.68], [1.11, 9.82, 9.51], [0.55, 4.19, 0.64]], "La": [[7.37, 1.01, 11.31], [1.01, 6.44, 4.71], [1.27, 2.41, 3.58], [11.0, 0.56, 0.96], [2.1, 9.89, 3.42], [10.15, 3.13, 6.08], [10.32, 9.34, 5.91], [3.34, 1.78, 0.86], [3.02, 6.75, 9.85], [3.31, 5.8, 1.93], [6.68, 9.65, 5.42], [11.06, 6.24, 8.31], [3.15, 8.53, 6.9], [6.75, 6.45, 7.95], [0.13, 7.75, 0.99], [3.29, 4.25, 6.95], [6.06, 3.45, 2.9], [6.73, 7.12, 0.99]], "O": [[2.24, 0.48, 4.94], [4.29, 8.82, 9.36], [10.99, 1.1, 7.41], [9.29, 7.91, 3.88], [8.43, 5.39, 0.91], [10.06, 7.06, 6.32], [4.8, 3.95, 0.77], [7.3, 3.09, 10.4], [5.43, 11.36, 8.25], [1.32, 2.93, 5.87], [5.35, 3.05, 5.38], [10.01, 1.22, 9.98], [5.86, 3.99, 8.08], [4.38, 7.52, 0.45], [8.78, 10.58, 4.35], [8.79, 5.63, 8.79], [8.35, 10.37, 6.95], [1.94, 1.99, 8.59], [8.07, 2.63, 4.94], [4.59, 6.26, 6.77], [10.47, 7.45, 10.19], [11.2, 3.93, 8.01], [11.01, 9.76, 2.47], [8.3, 1.97, 7.57], [2.16, 10.74, 7.85], [1.77, 6.09, 6.88], [4.61, 1.96, 10.13], [2.13, 3.77, 1.83], [10.84, 2.96, 1.92], [1.47, 8.13, 8.59], [8.17, 2.68, 2.2], [5.86, 8.75, 7.33], [7.53, 8.19, 9.56], [3.62, 4.64, 9.33], [1.57, 0.62, 2.11], [3.83, 2.12, 3.31], [4.56, 10.64, 4.35], [11.02, 10.04, 10.97], [1.09, 2.38, 11.09], [10.3, 4.9, 4.38], [1.77, 7.52, 2.74], [3.23, 5.36, 4.41], [5.45, 6.05, 2.82], [5.79, 10.2, 11.14], [6.43, 0.78, 4.03], [1.58, 5.84, 11.37], [10.45, 1.51, 4.29], [10.45, 4.04, 10.53], [6.46, 5.65, 10.35], [6.82, 9.31, 2.69], [2.8, 11.1, 10.4], [3.67, 1.55, 6.86], [8.85, 8.59, 0.76], [1.97, 8.73, 11.08], [1.17, 8.79, 5.39], [10.53, 9.86, 8.47], [6.88, 7.18, 5.34], [10.95, 5.57, 1.81], [8.05, 10.77, 9.68], [7.83, 5.16, 3.48], [3.82, 10.35, 1.77], [5.68, 1.17, 1.46], [7.96, 4.86, 6.36], [4.01, 8.17, 4.73], [8.71, 0.07, 1.8]]}}, "density": {"method": "The volume that VASP's r²SCAN+rVV10 gave after the learned potential's quench.", "known_error": "It was 4% from the measured density (root mean square) in 45 oxide glasses and dense films.", "g_per_cm3": 7.82}, "thermal_conductivity": {"method": "Calculated by the harmonic theory of Allen and Feldman, in r²SCAN+rVV10 without spin, by our plane-wave PAW DFT code. That relaxed the cell's atoms again at its volume, to 0.003 eV/Å, and found its force constants by perturbation theory, at 500 eV and Γ. They were interpolated to 4×4×4 wavevectors, with the long-ranged forces of the Born charges. A mode's diffusivity sums its couplings to the others by the heat flux, and we gave that sum's delta function a Gaussian's standard deviation of 0.91 meV, which is four spacings of the lower half of the modes. The modes have Bose–Einstein statistics, and the structure is frozen at every temperature. Anharmonicity, the long free paths of sound waves, any electrons' heat and a film's interfaces are left out.", "known_error": "It usually reads low, and it failed its check on films. For about 55 bulk oxide glasses at room temperature, it gave a median 0.8 of the measured value, and 0.65 to 1.1 for eight in ten. About a quarter of those were measured as diffusivities, which we multiplied by our own heat capacities. For 19 oxide and nitride films the median was 0.8 too, but that range was 0.5 to 1.6, and it predicted the changes between one laboratory's films no better than assuming none. In–Zn and In–Ga–Zn oxides read 0.45 to 0.75, and no oxide of Hf or Zr could be checked. Other temperatures are nearly unchecked, and the cold values can be much lower still, as Si₃N₄'s was at 100 K.", "at_300_k_w_per_m_k": 0.768, "along_x_y_and_z_at_300_k_w_per_m_k": [0.805, 0.715, 0.785], "by_temperature_w_per_m_k": {"100 K": 0.422, "150 K": 0.561, "200 K": 0.658, "250 K": 0.724, "300 K": 0.768, "400 K": 0.822, "500 K": 0.851, "600 K": 0.868}}, "dielectric_response": {"method": "Perturbation theory in r²SCAN+rVV10 by our DFT code, on a shifted 2×2×2 mesh, with the ions' part from the harmonic modes at Γ. One soft mode can dominate that part in a cell.", "known_error": "These weren't themselves checked against measurements. In 356 oxide cells both constants were a median 2% above those of a method in VASP, whose static constant erred by about 25% against measured oxides. That one was 1.6 to 1.8 times too high for five of nine films with much La or Zr, and only 0.4 to 0.6 of the four highest measured constants, those of Nb₂O₅, SrTa₂O₆, LaLuO₃ and a bismuth borate.", "electronic_dielectric_constant": 4.3, "static_dielectric_constant": 23.5, "mean_born_charges_e": {"Hf": 4.79, "La": 4.2, "O": -2.57}}, "run_times": ["r²SCAN+rVV10 relaxation, perturbation theory with a field and Allen–Feldman sums in our DFT code (102 atoms): 887 s on 16 vCPUs (AMD EPYC)."]}